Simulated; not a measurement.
{"material": "amorphous Hf₀.₉Y₀.₁O₁.₉₅ on 4H-SiC", "family": "amorphous insulators on GaN and silicon carbide", "design": {"channel": "4H-SiC", "host": "Hf", "guest": "Y", "share": 0.1, "nitrogen": 0}, "what": "one cell of amorphous Hf₀.₉Y₀.₁O₁.₉₅", "formula": "Hf32Y4O70", "method": "Quenched from the melt with the learned potential PET-MAD, which also gave the vibrations, and relaxed with its cell in r²SCAN (our DFT code). The gap with vibrations is from one snapshot, so its difference from the gap at rest is noisy. A gap is at Γ. It passes over one filled level for every 20 anions, and up to as many empty ones that are spread over fewer than ten atoms. The optical permittivity is from r²SCAN in VASP.", "check_against_measurements": {"summary": "Barriers for holes were compared with 18 photoemission values from three groups, mostly of simple oxides on GaN. A change of insulator within one group's values was 0.63 eV off, against 1.03 eV for predicting no change, but among the metal oxides alone it was hardly better than predicting no change. Barriers for electrons failed the same check (1.6 eV off, no better than no change), and oxynitrides, the interface's own dipole and the other properties are unchecked.", "properties": {"barrier for holes": {"bar": "missed, with an error in a change of 0.63 eV, where 0.5 was allowed and predicting no change gives 1.03", "least_change_taken_as_resolved": "0.65 eV"}}, "failed": {"barrier for electrons": "an error in a change of 1.63 eV, against a bar of 0.50 and 1.60 for predicting no change"}}, "known_limit": "Against 12 measured cases on GaN and SiC, ten of this method's conduction edges were within about 0.8 eV, as often high as low. MgO's was about 3 eV too low, and that of an oxide of Al and Ti 1.5 eV too high. So a change in the barrier for electrons between insulators was no better than predicting none.", "caveats": ["By our own rule, a cell is partly crystallised if its cations' strongest Bragg peak is over half a perfect crystal's. Glassy ones have 0.15 to 0.4 of it, and some lie between.", "The hybrid's gaps of these glasses can miss those of real films by about 2 eV either way. Silica's is 9.9 eV against a measured 8.9 (Afanas'ev and Stesmans, 2000), and MgO's barriers on GaN are 2.3 eV for holes and 0.1 for electrons, against a measured 1.2 and 2.8 (Supardan and colleagues, 2019)."], "quench_ps": 14.1, "partly_crystallised": false, "density_g_cm3": 8.259, "optical_permittivity_zz": 3.936, "gap_ev": {"r2scan": 4.515, "hse06": 5.623, "dielectric_dependent_pbe0": 6.426, "dielectric_dependent_pbe0_with_vibrations": 6.094}, "cations": {"Hf": {"anions_around": 6.469, "median_bond_angstrom": 2.107}, "Y": {"anions_around": 6.75, "median_bond_angstrom": 2.331}}, "largest_force_left_ev_angstrom": 0.054, "structure_from_learned_potential": {"lattice_angstrom": [[11.321, 0.0, 0.0], [0.0, 11.321, 0.0], [0.0, 0.0, 11.321]], "sites_fractional": [["O", 0.0813, 0.2115, 0.8357], ["Hf", 0.5874, 0.8934, 0.3495], ["Hf", 0.7366, 0.0627, 0.1265], ["Y", 0.3776, 0.634, 0.6264], ["Hf", 0.0214, 0.3603, 0.7487], ["Hf", 0.2121, 0.3507, 0.9718], ["O", 0.217, 0.924, 0.1911], ["O", 0.6492, 0.8126, 0.5087], ["O", 0.4288, 0.1736, 0.723], ["O", 0.8219, 0.6915, 0.4045], ["O", 0.7949, 0.7345, 0.1445], ["O", 0.6228, 0.0361, 0.9884], ["O", 0.2649, 0.3072, 0.796], ["Hf", 0.4342, 0.5999, 0.9137], ["O", 0.8829, 0.0764, 0.8184], ["Hf", 0.6074, 0.8605, 0.929], ["Hf", 0.864, 0.8235, 0.5114], ["Hf", 0.6824, 0.3671, 0.2449], ["Hf", 0.545, 0.8911, 0.6447], ["Hf", 0.9092, 0.3864, 0.0721], ["O", 0.3602, 0.8386, 0.6595], ["O", 0.1218, 0.2922, 0.6144], ["O", 0.4328, 0.7796, 0.9454], ["O", 0.3376, 0.4409, 0.6061], ["O", 0.4994, 0.419, 0.2669], ["Hf", 0.734, 0.6348, 0.7539], ["Hf", 0.629, 0.6653, 0.1425], ["O", 0.2833, 0.6511, 0.8208], ["O", 0.0634, 0.5284, 0.6734], ["Y", 0.9465, 0.8995, 0.7737], ["O", 0.8537, 0.7565, 0.6671], ["O", 0.2239, 0.8175, 0.0032], ["O", 0.4973, 0.5405, 0.7638], ["O", 0.714, 0.4115, 0.0622], ["O", 0.2969, 0.6935, 0.242], ["Hf", 0.5495, 0.1617, 0.5847], ["O", 0.0405, 0.8249, 0.4912], ["Hf", 0.0684, 0.8818, 0.0914], ["Hf", 0.9679, 0.1436, 0.964], ["O", 0.2521, 0.8896, 0.4213], ["O", 0.8701, 0.9827, 0.5855], ["O", 0.7288, 0.5626, 0.5929], ["O", 0.281, 0.0334, 0.8322], ["Hf", 0.2551, 0.09, 0.1218], ["Hf", 0.7068, 0.3177, 0.9039], ["O", 0.1335, 0.8017, 0.7482], ["O", 0.8845, 0.3081, 0.6426], ["O", 0.6611, 0.6583, 0.9536], ["O", 0.7227, 0.9637, 0.2763], ["Hf", 0.3491, 0.5166, 0.2188], ["O", 0.269, 0.0606, 0.5623], ["O", 0.0081, 0.7848, 0.9478], ["O", 0.089, 0.0143, 0.6812], ["O", 0.8133, 0.2057, 0.0363], ["O", 0.9058, 0.9957, 0.0772], ["O", 0.4905, 0.9495, 0.8188], ["O", 0.661, 0.4175, 0.4314], ["Hf", 0.6594, 0.6107, 0.4269], ["O", 0.9385, 0.5579, 0.0694], ["Hf", 0.4248, 0.3654, 0.7633], ["Hf", 0.1842, 0.8929, 0.5873], ["O", 0.4942, 0.5786, 0.4856], ["O", 0.0751, 0.5777, 0.3646], ["O", 0.5308, 0.2741, 0.9026], ["Hf", 0.7196, 0.379, 0.612], ["O", 0.7121, 0.4548, 0.7876], ["O", 0.5408, 0.3468, 0.6148], ["O", 0.7818, 0.8402, 0.889], ["O", 0.3884, 0.9967, 0.0448], ["O", 0.1019, 0.4698, 0.8895], ["O", 0.462, 0.6028, 0.0973], ["Hf", 0.208, 0.1538, 0.7063], ["Hf", 0.3693, 0.8328, 0.1288], ["Hf", 0.1612, 0.7366, 0.3593], ["O", 0.0554, 0.2819, 0.0614], ["O", 0.5049, 0.9961, 0.4908], ["O", 0.4338, 0.9416, 0.275], ["O", 0.3667, 0.4434, 0.9279], ["O", 0.5695, 0.7228, 0.3069], ["O", 0.8673, 0.3897, 0.2426], ["O", 0.5672, 0.8327, 0.1071], ["O", 0.2655, 0.1503, 0.2824], ["O", 0.8936, 0.3365, 0.8881], ["O", 0.3211, 0.2086, 0.0074], ["Hf", 0.3433, 0.0497, 0.3999], ["Hf", 0.8562, 0.7016, 0.986], ["Hf", 0.0892, 0.6295, 0.8124], ["Y", 0.1604, 0.4697, 0.5077], ["O", 0.8974, 0.6122, 0.8332], ["O", 0.3007, 0.4466, 0.3752], ["O", 0.4403, 0.2141, 0.451], ["O", 0.7067, 0.5545, 0.2596], ["O", 0.2359, 0.4437, 0.1196], ["O", 0.0345, 0.7724, 0.2275], ["Hf", 0.8123, 0.1301, 0.6586], ["Hf", 0.3014, 0.8571, 0.8449], ["O", 0.2254, 0.6685, 0.5186], ["O", 0.7113, 0.2074, 0.5246], ["Hf", 0.4562, 0.3992, 0.4516], ["O", 0.6683, 0.1971, 0.2175], ["Hf", 0.4472, 0.1102, 0.9049], ["Y", 0.9142, 0.6044, 0.2606], ["O", 0.6912, 0.2331, 0.7446], ["O", 0.1122, 0.049, 0.0252], ["O", 0.6508, 0.0264, 0.6663], ["O", 0.6008, 0.7599, 0.7492]]}, "structure_after_r2scan": {"lattice_angstrom": [[11.106, -0.044, 0.027], [-0.044, 11.368, 0.051], [0.027, 0.051, 11.446]], "sites_fractional": [["O", 0.0749, 0.1966, 0.826], ["Hf", 0.5868, 0.8958, 0.3543], ["Hf", 0.7303, 0.0634, 0.1275], ["Y", 0.38, 0.6344, 0.6286], ["Hf", 0.0339, 0.3544, 0.7519], ["Hf", 0.2184, 0.3587, 0.9788], ["O", 0.212, 0.9288, 0.1896], ["O", 0.6517, 0.8161, 0.5113], ["O", 0.4179, 0.1785, 0.7225], ["O", 0.8258, 0.6906, 0.4032], ["O", 0.7985, 0.7354, 0.1393], ["O", 0.6196, 0.0378, 0.9857], ["O", 0.2512, 0.3177, 0.7972], ["Hf", 0.4486, 0.6019, 0.9155], ["O", 0.8763, 0.068, 0.8201], ["Hf", 0.6055, 0.8634, 0.9285], ["Hf", 0.859, 0.8243, 0.5109], ["Hf", 0.682, 0.3676, 0.241], ["Hf", 0.5451, 0.8918, 0.6453], ["Hf", 0.9125, 0.3846, 0.0695], ["O", 0.3602, 0.8388, 0.6589], ["O", 0.1273, 0.2882, 0.6114], ["O", 0.4318, 0.78, 0.9487], ["O", 0.3386, 0.4429, 0.6077], ["O", 0.5004, 0.4221, 0.27], ["Hf", 0.7293, 0.6312, 0.7492], ["Hf", 0.6282, 0.6718, 0.1471], ["O", 0.2894, 0.6505, 0.8224], ["O", 0.0736, 0.5243, 0.6776], ["Y", 0.9446, 0.8939, 0.7729], ["O", 0.849, 0.756, 0.6643], ["O", 0.2213, 0.8203, 0.0053], ["O", 0.5053, 0.5401, 0.7629], ["O", 0.7157, 0.4072, 0.0597], ["O", 0.2999, 0.6992, 0.2443], ["Hf", 0.5485, 0.1628, 0.5873], ["O", 0.0398, 0.8249, 0.4909], ["Hf", 0.0599, 0.8821, 0.0926], ["Hf", 0.9648, 0.1404, 0.9601], ["O", 0.253, 0.8919, 0.4198], ["O", 0.8682, 0.9822, 0.5848], ["O", 0.7305, 0.5608, 0.5912], ["O", 0.2788, 0.0304, 0.8339], ["Hf", 0.2478, 0.0948, 0.12], ["Hf", 0.7076, 0.3149, 0.9014], ["O", 0.1332, 0.7982, 0.7493], ["O", 0.8915, 0.3073, 0.6456], ["O", 0.6534, 0.6553, 0.9547], ["O", 0.7229, 0.967, 0.28], ["Hf", 0.3502, 0.5231, 0.2246], ["O", 0.2691, 0.0597, 0.5601], ["O", 0.0028, 0.7876, 0.9505], ["O", 0.0893, 0.009, 0.68], ["O", 0.81, 0.2029, 0.0352], ["O", 0.8987, 0.9952, 0.0805], ["O", 0.488, 0.9493, 0.8182], ["O", 0.6648, 0.4168, 0.4306], ["Hf", 0.6633, 0.6064, 0.4247], ["O", 0.9388, 0.5565, 0.0664], ["Hf", 0.4199, 0.3682, 0.7627], ["Hf", 0.1861, 0.8914, 0.5856], ["O", 0.4959, 0.5792, 0.4862], ["O", 0.076, 0.5777, 0.365], ["O", 0.5287, 0.2724, 0.8983], ["Hf", 0.7248, 0.3772, 0.6128], ["O", 0.7183, 0.4523, 0.7871], ["O", 0.5422, 0.3469, 0.6167], ["O", 0.7783, 0.8353, 0.8857], ["O", 0.3863, 0.003, 0.0476], ["O", 0.0996, 0.4691, 0.8963], ["O", 0.4655, 0.5987, 0.099], ["Hf", 0.2093, 0.1497, 0.7049], ["Hf", 0.3654, 0.8403, 0.1294], ["Hf", 0.1605, 0.7389, 0.3621], ["O", 0.0607, 0.2768, 0.0584], ["O", 0.5051, 0.9975, 0.4924], ["O", 0.4354, 0.9465, 0.2754], ["O", 0.3744, 0.446, 0.9272], ["O", 0.5737, 0.7257, 0.3097], ["O", 0.8692, 0.3873, 0.2377], ["O", 0.568, 0.8374, 0.1068], ["O", 0.2631, 0.1505, 0.28], ["O", 0.8983, 0.3299, 0.8887], ["O", 0.3188, 0.2107, 0.0038], ["Hf", 0.343, 0.0531, 0.3981], ["Hf", 0.8525, 0.6949, 0.9813], ["Hf", 0.0924, 0.6252, 0.8126], ["Y", 0.1585, 0.4691, 0.5073], ["O", 0.8987, 0.6138, 0.8281], ["O", 0.3011, 0.4485, 0.3781], ["O", 0.4412, 0.216, 0.452], ["O", 0.7085, 0.555, 0.2567], ["O", 0.2377, 0.4515, 0.1232], ["O", 0.0351, 0.7714, 0.2297], ["Hf", 0.8169, 0.1289, 0.6607], ["Hf", 0.2982, 0.8542, 0.8457], ["O", 0.2275, 0.6702, 0.5189], ["O", 0.7131, 0.2081, 0.5279], ["Hf", 0.458, 0.3998, 0.4538], ["O", 0.6629, 0.1981, 0.2165], ["Hf", 0.4448, 0.1092, 0.9052], ["Y", 0.9172, 0.6054, 0.2561], ["O", 0.6926, 0.2324, 0.7438], ["O", 0.1078, 0.0451, 0.0212], ["O", 0.6494, 0.029, 0.6692], ["O", 0.5952, 0.7577, 0.7478]]}, "run_times": ["r²SCAN and HSE06 on the channel's crystal in our DFT code (8 atoms): 8 s on 16 vCPUs (Intel Xeon).", "melt, quench and vibrations of the glass with PET-MAD, 6 runs (106 atoms): 2,317 to 2,906 s each on 4 vCPUs (AMD EPYC).", "r²SCAN relaxation of the glass in our DFT code, 6 runs (106 atoms): 122 to 735 s each on 16 vCPUs (AMD EPYC, Intel Xeon).", "levels of the glass in our DFT code, once with HSE06 and twice with dielectric-dependent PBE0, 6 runs (106 atoms): 489 to 1,132 s each on 16 vCPUs (AMD EPYC, Intel Xeon).", "melt and quench of the insulator on the channel with PET-MAD, 10 runs (286 atoms): 1,287 to 5,938 s each on 16 vCPUs (AMD EPYC).", "r²SCAN relaxation of the stack in our DFT code, 10 runs (382 atoms): 294 to 981 s each on 16 vCPUs (AMD EPYC, Intel Xeon)."]}